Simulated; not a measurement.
{"formula": "NaMgMoF6", "space_group": "P-31c", "property": "effective masses", "method": {"name": "r²SCAN+U without spin–orbit coupling or phonons, as the bare bands' conductivity masses, averaged over each edge's carriers at 300 K", "program": "The DFT code and BoltzTraP2 26.3.1"}, "notes": ["A carrier's mass is the harmonic mean over directions.", "The distance to the next band is the least at one k-point, among the states within 0.1 eV of the edge.", "A density-of-states mass is that of one band with both spins which would hold as many carriers.", "The moments are held in their order, which a real crystal may have lost at 300 K. Another order, even of nearly the same energy, can halve or double a heavy mass.", "Values are capped at 50 mₑ. A heavier mass is only rough, and the interpolation's noise can make it far too light.", "These masses can depend strongly on the U, and with the same U two codes differed by a quarter in one of our tests. Real carriers in such a crystal may hop as small polarons, which are left out.", "The remaining notes are on the crystal's structure and ground state.", "The gap in r²SCAN+U may be too narrow, but a U on Mo or W can also open a gap in a crystal that is really a metal.", "r²SCAN+U can choose the wrong magnetic order, or give one to a crystal that really has none."], "caution": "Some of these results are doubtful; see the notes after them.", "structure": {"cell": {"a": 5.398, "c": 9.376}, "sites": [["Na", "2b", 0, 0, 0], ["Mg", "2c", "1/3", "2/3", 0.25], ["Mo", "2d", "2/3", "1/3", 0.25], ["F", "12i", 0.0108, 0.3598, 0.139]], "relaxed_in": "r²SCAN+U (U = 2.7 eV on Mo)", "starting_structure": "a calculated one from the Alexandria database"}, "values": {"electron_mass_mₑ": 2.1, "electron_masses_by_direction_mₑ": {"in the ab plane": 1.9, "along c": 2.7}, "electron_density_of_states_mass_mₑ": 1.5, "effective_density_of_conduction_states_at_300_K_per_cm3": 4.7e+19, "conduction_bottom_at": "Γ", "distance_to_the_next_conduction_band_of_its_spin_eV": 0.02, "distance_to_the_conduction_bottom_of_the_other_spin_eV": 0.0, "hole_mass_mₑ": "over 50", "hole_masses_by_direction_mₑ": {"in the ab plane": 44, "along c": "over 50"}, "hole_density_of_states_mass_mₑ": 36, "effective_density_of_valence_states_at_300_K_per_cm3": 5.4e+21, "valence_top_at": "Γ", "distance_to_the_next_valence_band_of_its_spin_eV": 0.0, "distance_to_the_valence_top_of_the_other_spin_eV": 2.89}, "ground_state": {"method": "r²SCAN+U", "program": "dft", "energy_above_hull_meV_per_atom": 21, "magnetic_order": "ferromagnetic", "kind_of_order_is_decided_in_this_method": false}, "notes_on_the_results": {"notes": ["Holes, whose edge lies at Γ: 43.7 mₑ in the ab plane and 140 along c, with a harmonic mean of 57. Their density-of-states mass, that of one band with both spins which would hold as many carriers as all their valleys do, is 35.7 mₑ. Two bands of one spin meet at the edge, to within 5 meV. The other spin's edge lies about 2.89 eV lower.", "HSE06 puts a band edge in another valley, so the masses may differ from these.", "The interpolation failed our checks on a uniform k-mesh of 320 points, so these masses are from one of 847, with any finer points near the band edges.", "The remaining notes are on the crystal's structure and ground state.", "The magnetic order is undecided, since the lowest states are too close to rank with confidence."], "on_the_method": {"known_error": "We have no test on magnets or on bands as narrow as its holes', whose masses depend strongly on the functional and the U, and whose real carriers often hop as small polarons."}}, "run_times": {"this_property": ["r²SCAN+U single point with band energies, 10 runs (18 atoms, 196 k-points, spin-polarised): from 12 s (bands at 38 k-points) to 51 s (bands at 320 k-points) on 16 vCPUs (Intel Xeon), summing to 4.6 min.", "BoltzTraP2, band interpolation and Boltzmann transport, 2 runs (18 atoms, 16 bands): 9 s (87 irreducible k-points) and 13 s (267 irreducible k-points) on 4 vCPUs (AMD EPYC).", "Together these used 76 vCPU-minutes."]}}